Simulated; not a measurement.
{"property": "migration barrier of a dopant or an impurity", "host": "SiC", "host_structure": "3C", "guest": "H", "defect": "interstitial H", "charge": -1, "unpaired_electrons": 0, "choice_of_charge": "A rough first look in r²SCAN tried the charges +1 and −1. This one was taken as the lowest of those over part of the gap. It needn't be the stable one at a given Fermi level.", "definition": "The highest point of the lowest path that was found on which the guest can travel without end in at least one direction, counted from the defect's lowest form (a form is a relaxed local minimum), at a fixed charge and spin. As for diffusion in equilibrium, the path needn't pass through that form, though a guest that starts there has to get out of it first. The guest may take a host atom's site while that atom stays beside it (within 3.3 Å for the lowest form, unless the path has a lower one, and about 4.7 Å on the way, or 0.3 Å more in the larger cell). It leaves out the energy to form the defect, and any trapping at others.", "method": "Plane-wave PAW DFT in our DFT code, on the host's r²SCAN lattice, with the supercell fixed and all atoms free. Forms were relaxed from many starts and joined by climbing-image elastic bands, in r²SCAN at 420 eV, in 128 sites with one mean-value k-point. The search then went on from its low forms and hops in 250 sites with one mean-value k-point. In all it took 87 relaxations and 47 bands in r²SCAN. r²SCAN's barrier is from single points on the deciding structures, at 520 eV with 2×2×2 k-points. HSE06's adds to each of those the change from r²SCAN to HSE06 in the 128-site cell, where both relaxed the forms and the bands. HSE06 had no search of its own. The barrier has no spin polarisation. Single points at 420 eV, with the searches' k-points, then tested the lowest form and the highest saddle against r²SCAN's triplet and, if that lay under 2.5 eV above, against a start with opposite spins. Warnings about magnetism can come from those. A charged cell has a uniform background, and no correction, which would nearly cancel in a barrier. There is no zero-point, thermal, spin–orbit or added dispersion term.", "known_errors": "Against measured barriers of interstitials, r²SCAN missed 13 in covalent semiconductors, mostly silicon, by 0.11 eV on average (at worst 0.75 too low); 5 of H, Li and He in TiO₂, SnO₂ and In₂O₃ by 0.42 eV on average (at worst 1.15 too low); and 10 loosely measured ones, most in nitrides, by 0.43 eV on average (at worst 1.15 too low). HSE06 did about as well. None was of a halogen or in HfO₂, ZrO₂ or Al₂O₃, and a measured barrier can include trapping or be along a harder direction. The search can miss a lower form or path. A second one, with other random starts and twice the effort, moved 3 of 97 barriers by over 0.1 eV. VASP, on the same structures, came within 0.02 eV of 18 r²SCAN barriers of closed-shell defects in hosts with a gap, on average, and 0.11 at worst.", "doubts": ["Some of these results are doubtful; see the notes after them."], "migration_barrier_eV": {"r2SCAN": 1.56, "HSE06": null}, "r2SCAN_barrier_is_for_travel": "in all three dimensions", "why_null": {"HSE06": "In HSE06, at the saddle, electrons have spread into the host's conduction band, so the defect doesn't hold this charge there."}, "directions": {"about": "These are r²SCAN's as relaxed, and those by extent count from form A. Directions and planes are in the conventional cell, and stand for their equivalents, which together may span more dimensions than one path does. All but the lowest had a lighter search, and so are upper bounds.", "r2SCAN_barriers_by_extent_of_travel_eV": {"in all three dimensions": 1.77}}, "path": {"about": "Structures and energies here are r²SCAN's as relaxed, before the final single points, and energies count from form A. A letter stands for all of a form's copies by symmetry, and a hop may be taken either way. Up to five of the lowest forms are listed, with those on the path. Other atoms than those named may lie well off their sites.", "forms": {"A": {"r2SCAN_energy_eV": 0.0, "is": "H between the sites. Nearest to the guest are 4 Si at 1.81 to 1.82 Å and 6 C at 2.23 Å."}, "B": {"r2SCAN_energy_eV": 1.31, "is": "H 0.8 Å from a site of C. Nearest to the guest are 1 C at 1.08 Å and 1 Si at 1.77 Å."}}, "hops": [{"hop": 1, "between": ["A", "B"], "largest_moves": "H by 1.8 Å", "r2SCAN_energies_along_it_eV": [0.0, 1.77, 1.69, 1.65, 1.42, 1.31], "is_the_highest": true}], "a_sequence_of_hops_that_repeats": [1, 1], "at_the_highest_saddle": "Nearest to the guest are 1 C at 1.27 Å and 2 Si at 1.68 Å."}, "r2SCAN_as_relaxed_by_sites_in_the_supercell_eV": {"128": 2.06, "250": 1.77, "128, for the larger cell's form and saddle": 2.06}, "structures": {"about": "The cells are the host's r²SCAN ones. The atoms are those within 4.5 Å of the guest, in Å from it, as r²SCAN relaxed them. The saddle needn't lie beside the lowest form.", "space_group": "F-43m (216)", "conventional_cell_ang": [[4.356, 0.0, 0.0], [0.0, 4.356, 0.0], [0.0, 0.0, 4.356]], "supercell_ang": [[0.0, 10.891, 10.891], [10.891, 0.0, 10.891], [10.891, 10.891, 0.0]], "lowest_form": ["H 0.00 0.00 0.00", "Si -1.05 1.05 -1.05", "Si -1.05 -1.05 1.05", "Si 1.05 1.05 1.05", "Si 1.05 -1.05 -1.05", "C 2.23 0.00 0.00", "C 0.00 -2.23 0.00", "C 0.00 0.00 -2.23", "C 0.00 2.23 0.00", "C 0.00 0.00 2.23", "C -2.23 0.00 0.00", "Si 1.09 1.09 -3.28", "Si 1.09 3.28 -1.09", "Si 1.09 -3.28 1.09", "Si 1.09 -1.09 3.28", "Si 3.28 1.09 -1.09", "Si 3.28 -1.09 1.09", "Si -3.28 -1.09 -1.09", "Si -1.09 -3.28 -1.09", "Si -3.28 1.09 1.09", "Si -1.09 -1.09 -3.28", "Si -1.09 1.09 3.28", "Si -1.09 3.28 1.09", "C -2.17 2.17 -2.17", "C -2.17 -2.17 2.17", "C 2.17 2.17 2.17", "C 2.17 -2.17 -2.17", "C 2.18 2.18 -2.18", "C 2.18 -2.18 2.18", "C -2.18 -2.18 -2.18", "C -2.18 2.18 2.18"], "highest_saddle": ["H 0.00 0.00 0.00", "C 1.27 0.00 0.00", "Si 0.17 1.18 1.18", "Si 0.17 -1.18 -1.18", "C -0.89 2.20 0.02", "C -0.89 -0.02 -2.20", "C -0.89 0.01 2.20", "C -0.89 -2.20 -0.02", "Si -1.96 1.07 -1.07", "Si -1.96 -1.07 1.07", "Si 2.37 1.10 -1.10", "Si 2.37 -1.10 1.10", "C -3.07 0.00 0.00", "C 1.27 2.18 -2.18", "C 1.27 -2.18 2.18", "C 1.30 2.21 2.22", "C 1.30 -2.22 -2.21", "Si 0.19 3.28 -1.08", "Si 0.19 1.08 -3.28", "Si 0.19 -1.08 3.28", "Si 0.19 -3.28 1.08", "Si -1.99 3.28 1.09", "Si -1.99 -1.09 -3.28", "Si -1.99 1.09 3.29", "Si -1.99 -3.29 -1.09", "C 3.44 2.18 0.00", "C 3.44 0.00 -2.18", "C 3.44 0.00 2.18", "C 3.44 -2.18 0.00", "Si 2.38 3.29 1.09", "Si 2.38 -1.09 -3.29", "Si 2.38 1.09 3.29", "Si 2.38 -3.29 -1.09", "C -3.06 2.17 -2.17", "C -3.06 -2.17 2.17", "C -3.07 2.18 2.18", "C -3.07 -2.18 -2.18", "Si -4.16 1.09 1.09", "Si -4.16 -1.09 -1.09"]}, "notes_on_the_results": {"doubts": ["The final single points moved r²SCAN's barrier by -0.21 eV, so it depends on the k-points, or on which electronic state a run finds.", "At the lowest form or the saddle a carrier is only weakly bound, and spreads over much of the supercell."]}, "warnings_in_any_run_including_those_set_aside": {"cutoff_below_recommended": "The cutoff of 420 eV is below the recommended 500 eV.", "neb_end_point": "The last end point has a residual force of 0.0699 eV/Å, so the barrier from this end point is underestimated.", "lost_moment": "An atom or the cell lost its initial magnetic moment.", "gap_may_close": "The band gap may be spurious or overestimated because this calculation uses exact exchange with too few k-points."}, "run_times": ["a first look at one charge, with several r²SCAN relaxations side by side, in our DFT code (129 atoms): 112 s on 16 vCPUs (AMD EPYC).", "a stretch of the search, which is many r²SCAN relaxations and elastic bands, in our DFT code, 4 runs (129 to 251 atoms): 542 to 5,988 s each on 16 vCPUs (AMD EPYC, Intel Xeon).", "r²SCAN single point, in our DFT code, 2 runs (129 atoms): 17 to 19 s each on 16 vCPUs (AMD EPYC).", "r²SCAN single point, at the higher cutoff and on the finer mesh, in our DFT code, 2 runs (251 atoms): 93 to 105 s each on 16 vCPUs (AMD EPYC).", "relaxations in r²SCAN and then in HSE06, in our DFT code (129 atoms): 72 s on 16 vCPUs (AMD EPYC).", "elastic bands in r²SCAN and then in HSE06, with their ends' relaxations, in our DFT code (129 atoms): 909 s on 16 vCPUs (AMD EPYC).", "HSE06 single point, in our DFT code (129 atoms): 48 s on 16 vCPUs (AMD EPYC).", "r²SCAN single points that test a closed shell against spin-polarised states, in our DFT code (251 atoms): 222 s on 16 vCPUs (AMD EPYC).", "r²SCAN and HSE06 single points that test a closed shell against spin-polarised states, in our DFT code, 2 runs (129 atoms): 346 to 362 s each on 16 vCPUs (AMD EPYC)."]}